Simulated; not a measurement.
{"material": "amorphous In₀.₈Si₀.₂O₁.₆ on Si", "family": "amorphous insulators on silicon, germanium and other cubic channels", "design": {"channel": "Si", "host": "In", "guest": "Si", "share": 0.2, "nitrogen": 0}, "what": "one periodic stack of amorphous In₀.₈Si₀.₂O₁.₆ and Si(001), with two interfaces", "formula": "In40O96Si98", "method": "A stack is periodic, with two abrupt interfaces on Si(001), and has no native oxide, interlayer, hydrogen or fixed charge. The insulator has just enough extra anions to take the electrons of the faces' cut bonds. The insulator was melted and quenched between the faces by the learned potential PET-MAD, with every mass set to 25 u, under restraints that keep the channel whole, its back bonds free of anions, the anions apart and the film unpolarised. Then r²SCAN relaxed it for up to about eight steps at one k-point, with the channel's inner planes held, and lined up the two sides by the potentials at their atoms. The insulator's edges are medians over 6 cells of the glass alone, which PET-MAD quenched and r²SCAN relaxed. They are from PBE0 with 1/ε∞ of exact exchange, in one snapshot of PET-MAD's zero-point and 300 K vibrations. The channel's edges are HSE06's at r²SCAN's lattice, with the valence edge raised as spin–orbit coupling raises r²SCAN's. The code is our DFT code, but for the channel's lattice and spin–orbit shift and the glass's ε∞, which are VASP's.", "check_against_measurements": {"summary": "This method failed its check, against internal photoemission from one group on 12 channels and photoemission from seven groups on silicon. Between channels, a change in the insulator's conduction edge over the channel's valence edge was 0.68 eV off (root mean square), where 0.5 was allowed and predicting no change gives 0.70. A change of insulator was 0.69 eV off for electrons, against 0.64, and 0.87 for holes, against 0.92. Without silica, both were about twice as far off as predicting no change. Against internal photoemission, the conduction edges of insulators other than silica lay 0.5 eV too low on silicon, on average, and 0.5 eV too high on germanium. Barriers for holes were 0.7 eV too high on average, and Al₂O₃'s and HfO₂'s on silicon 0.9 to 2.3 eV too high. Nine of the alloy channels weren't compared, SiGe among them. The channel's gap, which the barrier for electrons subtracts, is unchecked, as are the density, the permittivity and the bonds.", "properties": {}}, "caveats": ["The potential feels no long-range field, and it sets where the ions near the interface end up, and so the interface's dipole. Melting eight pairs again in r²SCAN moved their mean barriers by up to 0.7 eV, and the standard errors leave that out.", "A stack has a gap if r²SCAN gives it over 0.3 eV at its one k-point. The others are averaged in, and the mean is unsound if they are the majority.", "By our own rule, a cell is partly crystallised if its cations' strongest Bragg peak is over half a perfect crystal's. Glassy ones have 0.15 to 0.4 of it, and some lie between.", "The hybrid's gaps of these glasses can miss those of real films by about 2 eV either way. Silica's is 9.9 eV against a measured 8.9 (Afanas'ev and Stesmans, 2000)."], "this_stack": {"electron_barrier_ev": null, "hole_barrier_ev": null, "r2scan_gap_at_one_k_point_ev": 0.082}, "mean_of_all_stacks": {"electron_barrier_ev": null, "hole_barrier_ev": null, "percent_with_a_gap": 20.0}, "partly_crystallised": false, "strongest_bragg_peak_of_the_cations": 0.21, "mean_atom_of_the_channel_faces": {"bonds_to_insulator_anions": 2.125, "bonds_to_insulator_cations": 0.0, "bonds_along_the_face": 0.0, "share_with_under_four_bonds": 0.0}, "largest_force_left_ev_angstrom": 0.088, "quench_ps": 13.8, "structure_from_learned_potential": {"lattice_angstrom": [[10.88, 0.0, 0.0], [0.0, 10.88, 0.0], [0.0, 0.0, 32.902]], "sites_fractional": [["Si", 0.0202, 0.0736, 0.4375], ["Si", 0.2364, 0.2424, 0.4149], ["Si", 0.0174, 0.5269, 0.4179], ["Si", 0.2534, 0.6798, 0.4368], ["Si", 0.5164, 0.0338, 0.411], ["Si", 0.7297, 0.2283, 0.4133], ["Si", 0.5312, 0.5015, 0.4164], ["Si", 0.7142, 0.7306, 0.4148], ["Si", 0.1223, 0.3825, 0.3749], ["Si", 0.3756, 0.1389, 0.371], ["Si", 0.1632, 0.8433, 0.3684], ["Si", 0.3734, 0.6138, 0.3793], ["Si", 0.6337, 0.3729, 0.3709], ["Si", 0.8857, 0.1202, 0.3794], ["Si", 0.6184, 0.878, 0.3732], ["Si", 0.8751, 0.6329, 0.3762], ["Si", 0.9988, 0.2511, 0.3336], ["Si", 0.2519, 0.0035, 0.3311], ["Si", 0.0005, 0.7553, 0.3321], ["Si", 0.2507, 0.4993, 0.3326], ["Si", 0.5032, 0.255, 0.3296], ["Si", 0.7556, 0.9991, 0.3337], ["Si", 0.4931, 0.7474, 0.3335], ["Si", 0.7566, 0.505, 0.3317], ["Si", 0.125, 0.125, 0.2893], ["Si", 0.375, 0.375, 0.2893], ["Si", 0.125, 0.625, 0.2893], ["Si", 0.375, 0.875, 0.2893], ["Si", 0.625, 0.125, 0.2893], ["Si", 0.875, 0.375, 0.2893], ["Si", 0.625, 0.625, 0.2893], ["Si", 0.875, 0.875, 0.2893], ["Si", 0.0, 0.0, 0.248], ["Si", 0.25, 0.25, 0.248], ["Si", 0.0, 0.5, 0.248], ["Si", 0.25, 0.75, 0.248], ["Si", 0.5, 0.0, 0.248], ["Si", 0.75, 0.25, 0.248], ["Si", 0.5, 0.5, 0.248], ["Si", 0.75, 0.75, 0.248], ["Si", 0.125, 0.375, 0.2067], ["Si", 0.375, 0.125, 0.2067], ["Si", 0.125, 0.875, 0.2067], ["Si", 0.375, 0.625, 0.2067], ["Si", 0.625, 0.375, 0.2067], ["Si", 0.875, 0.125, 0.2067], ["Si", 0.625, 0.875, 0.2067], ["Si", 0.875, 0.625, 0.2067], ["Si", 0.0, 0.25, 0.1653], ["Si", 0.25, 0.0, 0.1653], ["Si", 0.0, 0.75, 0.1653], ["Si", 0.25, 0.5, 0.1653], ["Si", 0.5, 0.25, 0.1653], ["Si", 0.75, 0.0, 0.1653], ["Si", 0.5, 0.75, 0.1653], ["Si", 0.75, 0.5, 0.1653], ["Si", 0.125, 0.125, 0.124], ["Si", 0.375, 0.375, 0.124], ["Si", 0.125, 0.625, 0.124], ["Si", 0.375, 0.875, 0.124], ["Si", 0.625, 0.125, 0.124], ["Si", 0.875, 0.375, 0.124], ["Si", 0.625, 0.625, 0.124], ["Si", 0.875, 0.875, 0.124], ["Si", 0.0028, 0.9998, 0.0837], ["Si", 0.2458, 0.2529, 0.0836], ["Si", 0.0009, 0.501, 0.0821], ["Si", 0.2568, 0.738, 0.0824], ["Si", 0.5042, 0.9994, 0.0834], ["Si", 0.7519, 0.248, 0.0801], ["Si", 0.502, 0.5001, 0.0781], ["Si", 0.7481, 0.748, 0.0817], ["Si", 0.1252, 0.3768, 0.0403], ["Si", 0.3741, 0.1261, 0.046], ["Si", 0.1217, 0.861, 0.0466], ["Si", 0.3751, 0.6249, 0.0331], ["Si", 0.6266, 0.3685, 0.0356], ["Si", 0.8918, 0.1284, 0.0399], ["Si", 0.6269, 0.8776, 0.04], ["Si", 0.8735, 0.6212, 0.0403], ["Si", 0.9962, 0.2711, 0.9935], ["Si", 0.26, 0.9785, 0.0114], ["Si", 0.9786, 0.7706, 0.001], ["Si", 0.2578, 0.4723, 0.9926], ["Si", 0.4659, 0.26, 0.9985], ["Si", 0.7795, 0.9859, 0.0027], ["Si", 0.4782, 0.7889, 0.9944], ["Si", 0.7791, 0.476, 0.996], ["O", 0.4922, 0.2253, 0.8336], ["O", 0.0007, 0.5483, 0.5412], ["O", 0.9707, 0.9546, 0.6415], ["O", 0.7272, 0.7928, 0.4611], ["O", 0.0726, 0.8215, 0.5493], ["O", 0.7314, 0.9543, 0.5902], ["In", 0.7169, 0.944, 0.7402], ["In", 0.1603, 0.6589, 0.5314], ["In", 0.9265, 0.8716, 0.5892], ["O", 0.1079, 0.3183, 0.8268], ["O", 0.7179, 0.1761, 0.5461], ["O", 0.9373, 0.6129, 0.6812], ["O", 0.5067, 0.4329, 0.4613], ["In", 0.2427, 0.7246, 0.6314], ["O", 0.2932, 0.9321, 0.9049], ["O", 0.7449, 0.5432, 0.9539], ["O", 0.5463, 0.537, 0.5745], ["In", 0.196, 0.8584, 0.8564], ["O", 0.4756, 0.188, 0.9559], ["In", 0.3355, 0.4198, 0.6707], ["O", 0.3919, 0.2389, 0.6838], ["O", 0.9093, 0.908, 0.7401], ["In", 0.7097, 0.7744, 0.8392], ["O", 0.2979, 0.9647, 0.5158], ["O", 0.9967, 0.1103, 0.7977], ["In", 0.1549, 0.3626, 0.7655], ["O", 0.0839, 0.0367, 0.8707], ["O", 0.14, 0.5476, 0.8566], ["Si", 0.3781, 0.8969, 0.4814], ["O", 0.6997, 0.4978, 0.7447], ["Si", 0.7505, 0.1872, 0.679], ["O", 0.2607, 0.2349, 0.8892], ["O", 0.5116, 0.7616, 0.6284], ["O", 0.0586, 0.2427, 0.949], ["O", 0.6384, 0.84, 0.6946], ["O", 0.2848, 0.5053, 0.7871], ["In", 0.5119, 0.6914, 0.6894], ["O", 0.0011, 0.2885, 0.7327], ["In", 0.0786, 0.9983, 0.5169], ["O", 0.3666, 0.8901, 0.9918], ["Si", 0.9483, 0.603, 0.6318], ["O", 0.6136, 0.3225, 0.6046], ["In", 0.9853, 0.0903, 0.7345], ["O", 0.6249, 0.6149, 0.4278], ["In", 0.1972, 0.1427, 0.8261], ["O", 0.9137, 0.4571, 0.624], ["Si", 0.5037, 0.3999, 0.5809], ["O", 0.8964, 0.0034, 0.5422], ["O", 0.2812, 0.972, 0.8135], ["Si", 0.6083, 0.406, 0.7199], ["Si", 0.2762, 0.5652, 0.8346], ["In", 0.3025, 0.9626, 0.5797], ["O", 0.3891, 0.3669, 0.6117], ["O", 0.4914, 0.8077, 0.5027], ["O", 0.0345, 0.9404, 0.4583], ["O", 0.0691, 0.6419, 0.7663], ["O", 0.1486, 0.0705, 0.5745], ["In", 0.1793, 0.0925, 0.9233], ["O", 0.7954, 0.1156, 0.7198], ["O", 0.7974, 0.8944, 0.8845], ["In", 0.8023, 0.3051, 0.5883], ["In", 0.611, 0.0704, 0.8265], ["O", 0.6674, 0.967, 0.5124], ["O", 0.8244, 0.6356, 0.8723], ["In", 0.4773, 0.893, 0.902], ["O", 0.7279, 0.0572, 0.9639], ["O", 0.766, 0.2857, 0.4588], ["In", 0.4584, 0.2446, 0.8961], ["O", 0.8789, 0.4529, 0.8013], ["O", 0.1539, 0.1172, 0.4203], ["In", 0.3367, 0.4251, 0.4964], ["In", 0.4848, 0.1944, 0.6313], ["O", 0.5286, 0.3255, 0.7525], ["In", 0.4116, 0.8684, 0.7834], ["In", 0.9155, 0.9826, 0.839], ["In", 0.725, 0.1478, 0.912], ["O", 0.5319, 0.8471, 0.8404], ["O", 0.6467, 0.4915, 0.8242], ["O", 0.5413, 0.0221, 0.7673], ["In", 0.4976, 0.7117, 0.5671], ["O", 0.0001, 0.1598, 0.4787], ["O", 0.4237, 0.714, 0.7472], ["In", 0.0081, 0.3849, 0.6789], ["O", 0.6807, 0.731, 0.5374], ["In", 0.9263, 0.3266, 0.4969], ["In", 0.4146, 0.1465, 0.7383], ["In", 0.98, 0.7482, 0.7225], ["In", 0.6066, 0.926, 0.6363], ["O", 0.6361, 0.1049, 0.662], ["In", 0.0956, 0.4114, 0.5808], ["O", 0.859, 0.6901, 0.6041], ["O", 0.1823, 0.4567, 0.7092], ["O", 0.3799, 0.481, 0.8571], ["O", 0.2858, 0.8169, 0.4543], ["O", 0.882, 0.3685, 0.9856], ["Si", 0.2228, 0.9399, 0.6928], ["O", 0.2438, 0.4848, 0.5501], ["O", 0.5196, 0.4928, 0.6924], ["O", 0.025, 0.7238, 0.9565], ["O", 0.2843, 0.6067, 0.4811], ["O", 0.2977, 0.7129, 0.8302], ["O", 0.3712, 0.374, 0.9905], ["Si", 0.7499, 0.5248, 0.7902], ["O", 0.1635, 0.0362, 0.9802], ["O", 0.9719, 0.2824, 0.5584], ["In", 0.92, 0.2803, 0.8289], ["O", 0.2722, 0.2928, 0.4596], ["O", 0.4653, 0.0283, 0.6037], ["Si", 0.6456, 0.8261, 0.4999], ["O", 0.1959, 0.4864, 0.9486], ["O", 0.7943, 0.1465, 0.8518], ["O", 0.5284, 0.7773, 0.9481], ["O", 0.1248, 0.3031, 0.6353], ["O", 0.5625, 0.0613, 0.8893], ["O", 0.3411, 0.9683, 0.7215], ["O", 0.0132, 0.7963, 0.8519], ["O", 0.4567, 0.9893, 0.4542], ["O", 0.9648, 0.4656, 0.4586], ["In", 0.1203, 0.3878, 0.8996], ["O", 0.0945, 0.6117, 0.6195], ["Si", 0.751, 0.0313, 0.5473], ["In", 0.7596, 0.4662, 0.8963], ["O", 0.2569, 0.9113, 0.6446], ["O", 0.7486, 0.9401, 0.8042], ["In", 0.8206, 0.5999, 0.5442], ["O", 0.6426, 0.3195, 0.9053], ["O", 0.9274, 0.3748, 0.8856], ["O", 0.8736, 0.8744, 0.9876], ["O", 0.8621, 0.2171, 0.6468], ["O", 0.7937, 0.6703, 0.7914], ["O", 0.1635, 0.8055, 0.7075], ["In", 0.9825, 0.6186, 0.8234], ["In", 0.6274, 0.3182, 0.4996], ["O", 0.3099, 0.7576, 0.5722], ["O", 0.694, 0.3198, 0.6918], ["O", 0.7646, 0.4204, 0.5331], ["O", 0.1307, 0.0599, 0.6939], ["In", 0.2466, 0.636, 0.7371], ["O", 0.1089, 0.6411, 0.4325], ["O", 0.4726, 0.3336, 0.5368], ["In", 0.9101, 0.766, 0.911], ["In", 0.4779, 0.3997, 0.8094], ["In", 0.0593, 0.1167, 0.6289], ["O", 0.619, 0.1336, 0.4279], ["O", 0.3285, 0.6198, 0.6742], ["O", 0.2823, 0.2233, 0.7747]]}, "structure_after_r2scan": {"lattice_angstrom": [[10.88, 0.0, 0.0], [0.0, 10.88, 0.0], [0.0, 0.0, 32.902]], "sites_fractional": [["Si", 0.0165, 0.0706, 0.435], ["Si", 0.2322, 0.238, 0.4124], ["Si", 0.0117, 0.5224, 0.4153], ["Si", 0.2504, 0.6694, 0.4358], ["Si", 0.5107, 0.0286, 0.41], ["Si", 0.726, 0.2232, 0.4128], ["Si", 0.5286, 0.4943, 0.4153], ["Si", 0.7094, 0.7265, 0.4139], ["Si", 0.1188, 0.3798, 0.3734], ["Si", 0.374, 0.1357, 0.3696], ["Si", 0.162, 0.8439, 0.3682], ["Si", 0.3706, 0.6082, 0.3787], ["Si", 0.6335, 0.369, 0.3702], ["Si", 0.8815, 0.117, 0.3779], ["Si", 0.6144, 0.8744, 0.3728], ["Si", 0.8718, 0.6335, 0.3752], ["Si", 0.9965, 0.2485, 0.3328], ["Si", 0.2497, 0.0025, 0.3304], ["Si", 0.9993, 0.7555, 0.3318], ["Si", 0.2483, 0.4966, 0.3318], ["Si", 0.5023, 0.2529, 0.3291], ["Si", 0.7518, 0.9961, 0.3331], ["Si", 0.4907, 0.7441, 0.3331], ["Si", 0.755, 0.5037, 0.3313], ["Si", 0.125, 0.125, 0.2893], ["Si", 0.375, 0.375, 0.2893], ["Si", 0.125, 0.625, 0.2893], ["Si", 0.375, 0.875, 0.2893], ["Si", 0.625, 0.125, 0.2893], ["Si", 0.875, 0.375, 0.2893], ["Si", 0.625, 0.625, 0.2893], ["Si", 0.875, 0.875, 0.2893], ["Si", 0.0, 0.0, 0.248], ["Si", 0.25, 0.25, 0.248], ["Si", 0.0, 0.5, 0.248], ["Si", 0.25, 0.75, 0.248], ["Si", 0.5, 0.0, 0.248], ["Si", 0.75, 0.25, 0.248], ["Si", 0.5, 0.5, 0.248], ["Si", 0.75, 0.75, 0.248], ["Si", 0.125, 0.375, 0.2067], ["Si", 0.375, 0.125, 0.2067], ["Si", 0.125, 0.875, 0.2067], ["Si", 0.375, 0.625, 0.2067], ["Si", 0.625, 0.375, 0.2067], ["Si", 0.875, 0.125, 0.2067], ["Si", 0.625, 0.875, 0.2067], ["Si", 0.875, 0.625, 0.2067], ["Si", 0.0, 0.25, 0.1653], ["Si", 0.25, 0.0, 0.1653], ["Si", 0.0, 0.75, 0.1653], ["Si", 0.25, 0.5, 0.1653], ["Si", 0.5, 0.25, 0.1653], ["Si", 0.75, 0.0, 0.1653], ["Si", 0.5, 0.75, 0.1653], ["Si", 0.75, 0.5, 0.1653], ["Si", 0.125, 0.125, 0.124], ["Si", 0.375, 0.375, 0.124], ["Si", 0.125, 0.625, 0.124], ["Si", 0.375, 0.875, 0.124], ["Si", 0.625, 0.125, 0.124], ["Si", 0.875, 0.375, 0.124], ["Si", 0.625, 0.625, 0.124], ["Si", 0.875, 0.875, 0.124], ["Si", 0.0024, 1.0, 0.083], ["Si", 0.248, 0.2511, 0.083], ["Si", 0.0032, 0.4997, 0.0828], ["Si", 0.255, 0.7394, 0.0821], ["Si", 0.504, 0.0005, 0.0826], ["Si", 0.7511, 0.2485, 0.0802], ["Si", 0.5002, 0.5019, 0.0787], ["Si", 0.7472, 0.7501, 0.0818], ["Si", 0.1257, 0.3757, 0.0401], ["Si", 0.3777, 0.1287, 0.0434], ["Si", 0.1232, 0.8633, 0.0452], ["Si", 0.3741, 0.626, 0.0329], ["Si", 0.6264, 0.3739, 0.0364], ["Si", 0.8875, 0.1276, 0.0391], ["Si", 0.6258, 0.8778, 0.0387], ["Si", 0.8784, 0.6253, 0.0423], ["Si", 0.9893, 0.2742, 0.9952], ["Si", 0.2628, 0.9804, 0.0101], ["Si", 0.9798, 0.7693, 0.0002], ["Si", 0.2596, 0.4737, 0.994], ["Si", 0.4718, 0.2677, 0.9972], ["Si", 0.7782, 0.9845, 0.001], ["Si", 0.4766, 0.7881, 0.994], ["Si", 0.7807, 0.4845, 0.9995], ["O", 0.4821, 0.2374, 0.8331], ["O", 0.9909, 0.5296, 0.5377], ["O", 0.972, 0.9286, 0.637], ["O", 0.7209, 0.7876, 0.4601], ["O", 0.0511, 0.8025, 0.5424], ["O", 0.723, 0.9488, 0.5892], ["In", 0.7018, 0.9415, 0.7425], ["In", 0.1516, 0.6433, 0.5318], ["In", 0.9131, 0.8553, 0.5853], ["O", 0.0871, 0.3095, 0.8246], ["O", 0.7079, 0.1678, 0.5439], ["O", 0.9283, 0.6065, 0.6811], ["O", 0.503, 0.426, 0.4599], ["In", 0.2134, 0.7194, 0.6346], ["O", 0.2823, 0.9339, 0.9031], ["O", 0.7473, 0.5593, 0.9579], ["O", 0.5266, 0.5262, 0.5689], ["In", 0.1791, 0.8496, 0.8592], ["O", 0.5011, 0.2097, 0.9521], ["In", 0.3354, 0.4202, 0.6719], ["O", 0.3815, 0.2358, 0.684], ["O", 0.8924, 0.9018, 0.7372], ["In", 0.6925, 0.7659, 0.8376], ["O", 0.289, 0.9502, 0.5149], ["O", 0.9748, 0.0998, 0.7994], ["In", 0.1422, 0.359, 0.7663], ["O", 0.0667, 0.0362, 0.8721], ["O", 0.132, 0.534, 0.859], ["Si", 0.3708, 0.8887, 0.4797], ["O", 0.7088, 0.4925, 0.74], ["Si", 0.7373, 0.1789, 0.6777], ["O", 0.2451, 0.2431, 0.891], ["O", 0.5147, 0.7523, 0.6281], ["O", 0.0496, 0.2444, 0.9503], ["O", 0.6238, 0.8413, 0.6957], ["O", 0.283, 0.4969, 0.7906], ["In", 0.4991, 0.6922, 0.6903], ["O", 0.9928, 0.28, 0.7316], ["In", 0.0682, 0.9856, 0.5147], ["O", 0.3684, 0.8938, 0.9883], ["Si", 0.932, 0.5898, 0.6321], ["O", 0.5996, 0.3138, 0.6024], ["In", 0.9694, 0.0836, 0.7365], ["O", 0.6208, 0.6097, 0.4256], ["In", 0.1706, 0.1316, 0.824], ["O", 0.897, 0.444, 0.6248], ["Si", 0.4883, 0.3897, 0.5793], ["O", 0.8842, 0.9909, 0.5386], ["O", 0.249, 0.9578, 0.8115], ["Si", 0.6083, 0.4045, 0.7176], ["Si", 0.2687, 0.5556, 0.8388], ["In", 0.2915, 0.9507, 0.5798], ["O", 0.3753, 0.3612, 0.6111], ["O", 0.4832, 0.7979, 0.4991], ["O", 0.0307, 0.9359, 0.4546], ["O", 0.0592, 0.627, 0.769], ["O", 0.1346, 0.0535, 0.5728], ["In", 0.169, 0.093, 0.9228], ["O", 0.7808, 0.1113, 0.7192], ["O", 0.7744, 0.881, 0.8844], ["In", 0.7911, 0.2961, 0.5878], ["In", 0.5973, 0.0776, 0.8283], ["O", 0.6546, 0.9578, 0.5115], ["O", 0.8097, 0.6308, 0.8718], ["In", 0.4663, 0.8902, 0.9033], ["O", 0.7385, 0.0492, 0.9593], ["O", 0.759, 0.2799, 0.4583], ["In", 0.4341, 0.2882, 0.8939], ["O", 0.8538, 0.451, 0.8048], ["O", 0.1475, 0.1133, 0.4153], ["In", 0.3313, 0.4154, 0.495], ["In", 0.4687, 0.1866, 0.631], ["O", 0.5262, 0.3269, 0.7502], ["In", 0.3981, 0.8646, 0.787], ["In", 0.8924, 0.9835, 0.8447], ["In", 0.675, 0.1628, 0.9178], ["O", 0.5152, 0.8395, 0.8409], ["O", 0.6159, 0.5312, 0.8136], ["O", 0.5243, 0.0223, 0.7694], ["In", 0.4843, 0.7039, 0.5685], ["O", 0.9967, 0.1573, 0.4757], ["O", 0.4084, 0.7144, 0.7477], ["In", 0.0064, 0.3793, 0.6794], ["O", 0.6709, 0.7208, 0.536], ["In", 0.9226, 0.3244, 0.496], ["In", 0.4005, 0.1418, 0.7385], ["In", 0.9594, 0.7339, 0.7279], ["In", 0.5983, 0.9209, 0.6361], ["O", 0.6194, 0.1, 0.6615], ["In", 0.0859, 0.3962, 0.5805], ["O", 0.8465, 0.6747, 0.6023], ["O", 0.1775, 0.4518, 0.7103], ["O", 0.375, 0.4719, 0.8611], ["O", 0.2817, 0.8084, 0.4512], ["O", 0.877, 0.374, 0.9848], ["Si", 0.2058, 0.9324, 0.694], ["O", 0.2313, 0.468, 0.5475], ["O", 0.5187, 0.4935, 0.6909], ["O", 0.0179, 0.7192, 0.9549], ["O", 0.2771, 0.5969, 0.48], ["O", 0.285, 0.7031, 0.8336], ["O", 0.3701, 0.3727, 0.985], ["Si", 0.7397, 0.5332, 0.7864], ["O", 0.1644, 0.0396, 0.9796], ["O", 0.9599, 0.2713, 0.5569], ["In", 0.9008, 0.2794, 0.8331], ["O", 0.2668, 0.2852, 0.4572], ["O", 0.4542, 0.02, 0.6025], ["Si", 0.6362, 0.8163, 0.4991], ["O", 0.1942, 0.4966, 0.9506], ["O", 0.775, 0.1488, 0.8565], ["O", 0.5244, 0.7703, 0.9473], ["O", 0.1072, 0.2865, 0.6341], ["O", 0.5383, 0.0607, 0.8881], ["O", 0.3227, 0.9644, 0.7225], ["O", 0.9985, 0.7891, 0.8546], ["O", 0.4452, 0.9858, 0.4525], ["O", 0.9529, 0.4591, 0.4546], ["In", 0.1091, 0.3893, 0.9069], ["O", 0.0783, 0.5948, 0.6178], ["Si", 0.7403, 0.023, 0.5458], ["In", 0.7611, 0.4701, 0.9035], ["O", 0.2467, 0.9054, 0.646], ["O", 0.7326, 0.9405, 0.8058], ["In", 0.813, 0.5902, 0.5423], ["O", 0.6285, 0.3401, 0.898], ["O", 0.9241, 0.3853, 0.8868], ["O", 0.8724, 0.8712, 0.9861], ["O", 0.8454, 0.1946, 0.6434], ["O", 0.7955, 0.6747, 0.7871], ["O", 0.1453, 0.7961, 0.7073], ["In", 0.9714, 0.6086, 0.8282], ["In", 0.6205, 0.308, 0.5001], ["O", 0.2929, 0.7455, 0.5747], ["O", 0.6863, 0.3159, 0.6877], ["O", 0.7556, 0.4116, 0.5321], ["O", 0.1098, 0.0493, 0.6934], ["In", 0.2355, 0.6319, 0.7393], ["O", 0.1057, 0.6349, 0.4294], ["O", 0.4603, 0.3193, 0.5353], ["In", 0.8861, 0.7619, 0.9144], ["In", 0.47, 0.4073, 0.8062], ["In", 0.044, 0.1002, 0.6287], ["O", 0.6151, 0.1272, 0.426], ["O", 0.3184, 0.6182, 0.674], ["O", 0.2631, 0.2125, 0.7736]]}, "definitions": "The barrier for holes is the channel's valence edge less the insulator's, and that for electrons is the insulator's conduction edge less the channel's. By our own rule, the glass's valence edge passes over one filled level for every 20 anions, which in oxides usually puts it 0.2 to 0.7 eV under the highest, and with nitrogen can put it further. Its conduction edge passes over up to as many empty levels that are spread over fewer than ten atoms.", "notes_on_the_results": {"why_null": "Most of this design's stacks have no gap, so charge can cross their interfaces and pin the line-up. The mean barriers are left null, as are those of each stack with no gap."}, "run_times": ["r²SCAN and HSE06 on the channel's crystal in our DFT code (8 atoms): 26 s on 16 vCPUs (Intel Xeon).", "melt, quench and vibrations of the glass with PET-MAD, 6 runs (117 atoms): 1,659 to 2,165 s each on 4 vCPUs (AMD EPYC).", "r²SCAN relaxation of the glass in our DFT code, 6 runs (117 atoms): 215 to 881 s each on 16 vCPUs (AMD EPYC, Intel Xeon).", "levels of the glass in our DFT code, once with HSE06 and twice with dielectric-dependent PBE0, 6 runs (117 atoms): 331 to 595 s each on 16 vCPUs (AMD EPYC, Intel Xeon).", "melt and quench of the insulator on the channel with PET-MAD, 10 runs (234 atoms): 634 to 1,646 s each on 16 vCPUs (Intel Xeon).", "r²SCAN relaxation of the stack in our DFT code, 10 runs (234 atoms): 131 to 443 s each on 16 vCPUs (AMD EPYC, Intel Xeon)."]}